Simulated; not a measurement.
{"molecule": "ZnMe(SiCl3)", "what": "The cross section and rate for the ionisation of methyl(trichlorosilyl)zinc by electrons, with its polarisability, in the gas", "formula": "CH3Cl3SiZn", "ligands": {"Me": "methyl", "SiCl3": "trichlorosilyl"}, "about": "Each species is calculated as one molecule in vacuum, in its lowest form found. Molecules are chosen to fill series, and some have never been made.", "series": ["The ions of ZnMeX, in the gas"], "method": {"structure": "The lowest form found of the neutral, a singlet, from starts that the learned potential OrbMol-v2 proposed. It was relaxed in ωB97X-D3(BJ), in PySCF.", "cross_section": "The binary-encounter-Bethe (BEB) model of Kim and Rudd (Phys. Rev. A 50, 3954), a formula with no fitted constant, on the binding and kinetic energies of Hartree–Fock orbitals from PySCF 2.15.1. Those are in def2-TZVP. The level with the largest share (97%) of the orbital that ωB97X-D3(BJ)'s ion lacks is moved to ωB97M-V's vertical ionisation energy, as is any that lies above that, and the others keep Hartree–Fock's energies, which are often too deep. The rates depend strongly on those levels, so they're rougher than the peak. It's the total over all the ions that a collision gives, but leaves out excitation followed by autoionisation. Orbitals of like energies are listed together. Atoms beyond Ne have that basis uncontracted, and SBKJC core potentials, after Huo and Kim (Chem. Phys. Lett. 319, 576). Ionisation from those cores is left out.", "on_G₀W₀'s_levels": "The same sum, on ωB97X-D3(BJ)'s orbitals in that basis, with their binding energies from PySCF's G₀W₀ (density-fitted, by analytic continuation), and with no level moved. Each estimates a band of the photoelectron spectrum, without spin–orbit coupling, though beyond about 20 eV a real band often breaks up into satellites. Levels that DFT puts deeper than 40 eV only keep DFT's energies, and are marked so. A level's make-up is Löwdin's, in the free atoms' orbitals.", "dipole_and_polarisability": "ωB97M-V without its VV10 term, in PySCF, with all electrons in x2c-TZVPPall and diffuse functions. The polarisability is the electronic part alone, from the dipole in small static fields."}, "checks_against_measurements": ["On 13 measured peak cross sections of main-group molecules (etchants, CO2 and halides of Si, Ga, Ge and Sn), BEB on Hartree–Fock's levels is off by a mean of 1.54 Å² (20.6%), and it misses the limits that were set beforehand (20% in values, 50% in their differences, and 85% of those with the right sign). Its mean signed error is -9.8%, and its largest is 3.71 Å². Its differences between related molecules are 38% off, and 10 of the 11 that are clearly not zero have the right sign. On those 13, BEB on G₀W₀'s levels is off by 22.7%, and misses the limits too. On 7 more (alcohols, oxides of nitrogen and C2H2), which are too few to judge, the two are off by 12.5% and 20.6%, or 16.1% and 19.5% with a rough value for SiMe4.", "The rates, and the cross sections away from the peak, aren't checked.", "On 240 measured photoelectron bands up to 20 eV, of 50 small closed-shell molecules with no metal (matched in order), G₀W₀ is off by a mean of 0.24 eV (1.6%) and at most 1.0 eV, which passes the limit of 3% that was set beforehand. On 58 measured first bands of closed shells, many with heavy atoms, G₀W₀ is off by a mean of 0.15 eV (1.3%) and at most 0.5 eV, which passes the limit of 3% that was set beforehand. Radicals' aren't checked.", "On 16 measured polarisabilities (of hydrides, halides, three metallocenes and OsO4), ωB97M-V is off by a mean of 0.31 Å³ (3.6%), which passes the limit of 6% that was set beforehand, as do its trends. It had no case like this one, so this counts as unchecked."], "vertical_ionisation_energy_eV": {"ωB97M-V": 9.53, "PBE0-D3(BJ)": 9.27, "r²SCAN-D4": 9.12, "B2GP-PLYP-D3(BJ)": 9.43, "CCSD(T)": 9.55}, "Hartree–Fock_orbitals_[binding_eV,kinetic_eV,electrons]": [[10.0, 25.3, 2, "moved to the ionisation energy"], [12.0, 28.7, 2], [12.3, 24.9, 2], [12.6, 24.2, 4], [13.4, 22.6, 4], [14.7, 19.9, 2], [14.8, 28.4, 4], [15.3, 21.6, 4], [18.8, 24.0, 2], [21.9, 264.5, 2], [22.3, 300.6, 8], [25.2, 48.6, 2], [29.7, 14.8, 4], [30.9, 12.4, 2], [106.9, 151.2, 6], [159.2, 79.2, 2], [304.9, 435.9, 2]], "BEB_cross_section_Å²": {"10 eV": 0.0776, "12 eV": 0.427, "15 eV": 2.12, "20 eV": 6.37, "30 eV": 12.0, "50 eV": 16.6, "70 eV": 17.4, "100 eV": 16.8, "200 eV": 13.3, "500 eV": 7.94, "1000 eV": 4.89}, "its_peak": {"eV": 72, "Å²": 17.4}, "BEB_rate_coefficient_for_Maxwellian_electrons_m³_per_s": {"kT = 2 eV": {"value": 3.5e-16, "with_the_methods'_highest_and_lowest_ionisation_energies": [3.5e-16, 4.1e-16]}, "kT = 3 eV": {"value": 3.1e-15, "with_the_methods'_highest_and_lowest_ionisation_energies": [3.1e-15, 3.4e-15]}, "kT = 5 eV": {"value": 2.2e-14, "with_the_methods'_highest_and_lowest_ionisation_energies": [2.2e-14, 2.3e-14]}, "kT = 10 eV": {"value": 1.2e-13, "with_the_methods'_highest_and_lowest_ionisation_energies": [1.2e-13, 1.2e-13]}}, "on_G₀W₀'s_levels": {"G₀W₀_levels_[binding_eV,kinetic_eV,electrons,make-up]": [[9.7, 26.5, 2, "33% C 2p, 30% Cl 3p"], [11.5, 25.2, 2, "100% Cl 3p"], [11.6, 33.0, 2, "38% C 2p, 28% Zn 4s"], [11.9, 24.6, 4, "98% Cl 3p"], [12.6, 22.9, 4, "98% Cl 3p"], [13.8, 25.1, 2, "55% Cl 3p, 29% Si 3p"], [14.0, 35.8, 4, "56% C 2p, 37% H 1s"], [14.4, 22.1, 4, "79% Cl 3p"], [17.0, 176.0, 2, "55% Zn 3d, 25% Cl 3p"], [17.5, 298.7, 8, "98% Zn 3d"], [17.8, 113.7, 2, "36% Zn 3d, 25% Cl 3p"], [22.2, 38.7, 2, "53% C 2s, 40% H 1s"], [25.1, 15.0, 4, "86% Cl 3s"], [26.1, 12.3, 2, "75% Cl 3s"], [91.2, 150.6, 6, "100% Zn 3p", "DFT's"], [138.5, 78.8, 2, "99% Zn 3s", "DFT's"], [279.2, 435.5, 2, "99% C 1s", "DFT's"]], "BEB_cross_section_Å²": {"10 eV": 0.0543, "12 eV": 0.481, "15 eV": 2.84, "20 eV": 7.47, "30 eV": 13.6, "50 eV": 18.3, "70 eV": 19.2, "100 eV": 18.5, "200 eV": 14.7, "500 eV": 8.81, "1000 eV": 5.43}, "its_peak": {"eV": 70, "Å²": 19.2}, "BEB_rate_coefficient_for_Maxwellian_electrons_m³_per_s": {"kT = 2 eV": 4.2e-16, "kT = 3 eV": 3.8e-15, "kT = 5 eV": 2.6e-14, "kT = 10 eV": 1.4e-13}, "agreement": "Its first level, at 9.65 eV, is 1% above ωB97M-V's vertical ionisation energy. Its peak is 10% above that on Hartree–Fock's levels, and its rate at kT = 3 eV is 21% above theirs."}, "in_ωB97M-V": {"dipole_moment_D": 2.65, "mean_polarisability_Å³": 16.0}, "atoms_in_ωB97X-D3(BJ)_Å": "Zn 0.000 0.000 0.000; C 1.433 0.890 -0.960; H 1.284 0.815 -2.041; H 1.478 1.950 -0.699; H 2.401 0.441 -0.721; Cl -2.440 -2.732 0.167; Si -1.739 -1.077 1.164; Cl -1.150 -1.724 3.024; Cl -3.358 0.152 1.462", "run_times": ["ωB97X-D3(BJ) relaxations of a neutral species, with its vibrations, and its single points in four functionals and with spin–orbit coupling, and its ions at that structure, its Hartree–Fock orbitals and its dipole in small fields, in PySCF (9 atoms): 391 s on 8 vCPUs (AMD EPYC).", "ωB97X-D3(BJ) single points of a neutral and its cation, with the neutral's Hartree–Fock orbitals and G0W0 levels, in PySCF (9 atoms): 166 s on 4 vCPUs (Intel Xeon)."]}